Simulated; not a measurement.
{"formula": "Ca2Ag17", "space_group": "R-3m", "property": "Bader charges", "method": {"name": "r²SCAN, with Bader's analysis of the density", "program": "our DFT code", "known_error": "In our tests on over 100 crystals, our DFT code's and VASP's mean charges of an element differed by 0.01 e in the median, and by about 0.3 e at most, in perchlorates, where our DFT code's match a calculation with all the electrons."}, "notes": ["Sites are numbered by element in the order of the structure's list, and are given only where an element's atoms differ by 0.05 e or more.", "A Bader charge is not an oxidation state: in a salt it's usually smaller, and in an alloy it also counts how the atoms share the space.", "Our own script averages the atoms' charges, and gives any maximum of the density on a bond between two like atoms of a non-metal or metalloid to those atoms.", "Electrons between the atoms, as in an electride, count as an atom's unless the density has a maximum there."], "structure": {"cell": {"a": 9.553, "c": 14.081}, "sites": [["Ca", "6c", 0, 0, 0.3403], ["Ag", "6c", 0, 0, 0.099], ["Ag", "9d", 0.5, 0, 0.5], ["Ag", "18f", 0.3021, 0, 0], ["Ag", "18h", 0.1656, 0.8344, 0.4858]], "relaxed_in": "r²SCAN", "starting_structure": "a calculated one from the Alexandria database"}, "values": {"mean_charges_e": {"Ca": 1.47, "Ag": -0.17}, "charges_of_unlike_sites_e": {"Ag1": -0.07, "Ag2": -0.12, "Ag3": -0.19, "Ag4": -0.22}, "mean_basin_volumes_Å3": {"Ca": 15.6, "Ag": 20.0}}, "ground_state": {"method": "r²SCAN", "program": "our DFT code", "energy_above_hull_meV_per_atom": 18, "magnetic_order": "none"}, "run_times": {"this_property": ["Our DFT code, r²SCAN single point with Bader charges (19 atoms, 256 k-points): 26 s on 16 vCPUs (Intel Xeon)."]}}